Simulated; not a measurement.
{"formula": "Y5Ge3C", "space_group": "P6_3/mcm", "property": "pair of antisites", "of": {"defect": "Ge and Y on each other's sites", "charge": 0}, "method": {"name": "r²SCAN supercell, relaxed in a fixed cell", "program": "dft", "known_error": "It wasn't checked against measurement; in our tests larger cells changed it by up to 0.52 eV, and may change it by more where the two atoms aren't neighbours or leave their sites."}, "notes": ["An element's sites are numbered in the order in which the structure lists them."], "values": {"energy_to_exchange_two_nearby_atoms_eV": null}, "structure": {"cell": {"a": 8.479, "c": 6.523}, "sites": [["Y", "4d", "1/3", "2/3", 0], ["Y", "6g", 0.2205, 0, 0.25], ["Ge", "6g", 0.5892, 0, 0.25], ["C", "2b", 0, 0, 0]], "relaxed_in": "r²SCAN", "starting_structure": "a calculated one from the Materials Project"}, "ground_state": {"method": "r²SCAN", "program": "dft", "energy_above_hull_meV_per_atom": 34, "magnetic_order": "none"}, "notes_on_the_results": {"notes": ["Its energy isn't settled. The crystal itself has a lower form, into which the defect lets it relax. With both atoms back on their own sites, the supercell of 54 atoms relaxes to 5 meV per atom under the crystal, or 0.29 eV in all. There Ge has moved furthest, by 0.43 Å, and to within 0.1 Å the space group is C2. In a metal, so small a gain may come from the sampling of k-points. In a supercell of 54 atoms that repeats every 10.7 Å, the calculation gave 4.54 eV for the exchange of Ge–Y1 (5.52 Å). The swap is set against the supercell relaxed without it, which lies 0.29 eV under the undistorted crystal. A lone swap's energy in this crystal may be very different, so nothing here counts as a value. A learned potential (PET-OMat) gave DFT its first guess. Ge–Y1 (3.04 Å) doesn't count, since on relaxing one of the two atoms goes back to its own site."]}, "run_times": {"this_property": ["The learned potential PET-OMat, relaxations of a supercell with an antisite pair, 2 runs (54 atoms): 39 s (2 defect positions) and 1.9 min (3 defect positions) on 16 vCPUs (AMD EPYC).", "r²SCAN relaxation in a fixed cell, 7 runs (54 atoms, 3×3×3 k-mesh): from 58 s (7 steps) to 7.3 min (21 steps) on 16 vCPUs, summing to 21 min.", "r²SCAN single point, 5 runs: from 39 s (18 atoms, 336 k-points) to 2.4 min (54 atoms, 112 k-points) on 16 vCPUs, summing to 9.2 min.", "r²SCAN single point (18 atoms, 81 k-points): 27 s on 4 vCPUs (Intel Xeon).", "Together these used 8.7 vCPU-hours.", "Its runs, timed or not, include those on the perfect crystal."]}}